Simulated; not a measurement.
{"material": "amorphous Ga₀.₇Ti₀.₃O₁.₆₅ on Ge", "family": "amorphous insulators on silicon, germanium and other cubic channels", "design": {"channel": "Ge", "host": "Ga", "guest": "Ti", "share": 0.3, "nitrogen": 0}, "what": "one periodic stack of amorphous Ga₀.₇Ti₀.₃O₁.₆₅ and Ge(001), with two interfaces", "formula": "Ga38Ti16Ge88O105", "method": "A stack is periodic, with two abrupt interfaces on Ge(001), and has no native oxide, interlayer, hydrogen or fixed charge. The insulator has just enough extra anions to take the electrons of the faces' cut bonds. The insulator was melted and quenched between the faces by the learned potential PET-MAD, with every mass set to 25 u, under restraints that keep the channel whole, its back bonds free of anions, the anions apart and the film unpolarised. Then r²SCAN relaxed it for up to about eight steps at one k-point, with the channel's inner planes held, and lined up the two sides by the potentials at their atoms. The insulator's edges are medians over 6 cells of the glass alone, which PET-MAD quenched and r²SCAN relaxed. They are from PBE0 with 1/ε∞ of exact exchange, in one snapshot of PET-MAD's zero-point and 300 K vibrations. The channel's edges are HSE06's at r²SCAN's lattice, with the valence edge raised as spin–orbit coupling raises r²SCAN's. The code is our DFT code, but for the channel's lattice and spin–orbit shift and the glass's ε∞, which are VASP's.", "check_against_measurements": {"summary": "This method failed its check, against internal photoemission from one group on 12 channels and photoemission from seven groups on silicon. Between channels, a change in the insulator's conduction edge over the channel's valence edge was 0.68 eV off (root mean square), where 0.5 was allowed and predicting no change gives 0.70. A change of insulator was 0.69 eV off for electrons, against 0.64, and 0.87 for holes, against 0.92. Without silica, both were about twice as far off as predicting no change. Against internal photoemission, the conduction edges of insulators other than silica lay 0.5 eV too low on silicon, on average, and 0.5 eV too high on germanium. Barriers for holes were 0.7 eV too high on average, and Al₂O₃'s and HfO₂'s on silicon 0.9 to 2.3 eV too high. Nine of the alloy channels weren't compared, SiGe among them. The channel's gap, which the barrier for electrons subtracts, is unchecked, as are the density, the permittivity and the bonds.", "properties": {}}, "caveats": ["The potential feels no long-range field, and it sets where the ions near the interface end up, and so the interface's dipole. Melting eight pairs again in r²SCAN moved their mean barriers by up to 0.7 eV, and the standard errors leave that out.", "A stack has a gap if r²SCAN gives it over 0.3 eV at its one k-point. The others are averaged in, and the mean is unsound if they are the majority.", "By our own rule, a cell is partly crystallised if its cations' strongest Bragg peak is over half a perfect crystal's. Glassy ones have 0.15 to 0.4 of it, and some lie between.", "The hybrid's gaps of these glasses can miss those of real films by about 2 eV either way. Silica's is 9.9 eV against a measured 8.9 (Afanas'ev and Stesmans, 2000)."], "this_stack": {"electron_barrier_ev": 1.065, "hole_barrier_ev": 3.542, "r2scan_gap_at_one_k_point_ev": 0.78}, "mean_of_all_stacks": {"electron_barrier_ev": 1.002, "hole_barrier_ev": 3.605, "percent_with_a_gap": 100.0}, "partly_crystallised": false, "strongest_bragg_peak_of_the_cations": 0.195, "mean_atom_of_the_channel_faces": {"bonds_to_insulator_anions": 2.0, "bonds_to_insulator_cations": 0.0, "bonds_along_the_face": 0.0, "share_with_under_four_bonds": 0.0}, "largest_force_left_ev_angstrom": 0.101, "quench_ps": 14.1, "structure_from_learned_potential": {"lattice_angstrom": [[11.361, 0.0, 0.0], [0.0, 11.361, 0.0], [0.0, 0.0, 32.336]], "sites_fractional": [["Ge", 0.0504, 0.0448, 0.4376], ["Ge", 0.2563, 0.2477, 0.4369], ["Ge", 0.9947, 0.4867, 0.4404], ["Ge", 0.2807, 0.7678, 0.4428], ["Ge", 0.4725, 0.9894, 0.4465], ["Ge", 0.7819, 0.2841, 0.4411], ["Ge", 0.5312, 0.5248, 0.4527], ["Ge", 0.7461, 0.7211, 0.4354], ["Ge", 0.1333, 0.3794, 0.3956], ["Ge", 0.3804, 0.1234, 0.395], ["Ge", 0.1352, 0.8768, 0.3983], ["Ge", 0.3911, 0.6275, 0.3997], ["Ge", 0.6252, 0.3822, 0.4006], ["Ge", 0.8853, 0.134, 0.3977], ["Ge", 0.6285, 0.8809, 0.4028], ["Ge", 0.8822, 0.6158, 0.3924], ["Ge", 0.0051, 0.2562, 0.3516], ["Ge", 0.2534, 0.9998, 0.3515], ["Ge", 0.004, 0.7542, 0.3532], ["Ge", 0.2584, 0.5069, 0.354], ["Ge", 0.5055, 0.2536, 0.3539], ["Ge", 0.7529, 0.0034, 0.3554], ["Ge", 0.5082, 0.7564, 0.3536], ["Ge", 0.7485, 0.497, 0.3513], ["Ge", 0.125, 0.125, 0.3074], ["Ge", 0.375, 0.375, 0.3074], ["Ge", 0.125, 0.625, 0.3074], ["Ge", 0.375, 0.875, 0.3074], ["Ge", 0.625, 0.125, 0.3074], ["Ge", 0.875, 0.375, 0.3074], ["Ge", 0.625, 0.625, 0.3074], ["Ge", 0.875, 0.875, 0.3074], ["Ge", 0.0, 0.0, 0.2635], ["Ge", 0.25, 0.25, 0.2635], ["Ge", 0.0, 0.5, 0.2635], ["Ge", 0.25, 0.75, 0.2635], ["Ge", 0.5, 0.0, 0.2635], ["Ge", 0.75, 0.25, 0.2635], ["Ge", 0.5, 0.5, 0.2635], ["Ge", 0.75, 0.75, 0.2635], ["Ge", 0.125, 0.375, 0.2196], ["Ge", 0.375, 0.125, 0.2196], ["Ge", 0.125, 0.875, 0.2196], ["Ge", 0.375, 0.625, 0.2196], ["Ge", 0.625, 0.375, 0.2196], ["Ge", 0.875, 0.125, 0.2196], ["Ge", 0.625, 0.875, 0.2196], ["Ge", 0.875, 0.625, 0.2196], ["Ge", 0.0, 0.25, 0.1757], ["Ge", 0.25, 0.0, 0.1757], ["Ge", 0.0, 0.75, 0.1757], ["Ge", 0.25, 0.5, 0.1757], ["Ge", 0.5, 0.25, 0.1757], ["Ge", 0.75, 0.0, 0.1757], ["Ge", 0.5, 0.75, 0.1757], ["Ge", 0.75, 0.5, 0.1757], ["Ge", 0.125, 0.125, 0.1318], ["Ge", 0.375, 0.375, 0.1318], ["Ge", 0.125, 0.625, 0.1318], ["Ge", 0.375, 0.875, 0.1318], ["Ge", 0.625, 0.125, 0.1318], ["Ge", 0.875, 0.375, 0.1318], ["Ge", 0.625, 0.625, 0.1318], ["Ge", 0.875, 0.875, 0.1318], ["Ge", 0.0005, 0.0013, 0.0854], ["Ge", 0.2479, 0.2509, 0.0855], ["Ge", 0.0004, 0.5046, 0.0865], ["Ge", 0.252, 0.7514, 0.087], ["Ge", 0.5011, 0.9972, 0.0845], ["Ge", 0.7547, 0.2465, 0.0908], ["Ge", 0.5013, 0.5015, 0.0873], ["Ge", 0.7492, 0.7534, 0.0836], ["Ge", 0.125, 0.3811, 0.0418], ["Ge", 0.3739, 0.126, 0.0414], ["Ge", 0.1295, 0.8778, 0.0425], ["Ge", 0.3831, 0.6309, 0.0427], ["Ge", 0.6376, 0.3762, 0.0499], ["Ge", 0.8704, 0.1291, 0.0433], ["Ge", 0.6294, 0.8788, 0.0349], ["Ge", 0.8797, 0.6309, 0.0402], ["Ge", 0.9646, 0.2844, 0.0022], ["Ge", 0.2653, 0.9863, 0.9958], ["Ge", 0.0277, 0.739, 0.9962], ["Ge", 0.2442, 0.522, 0.9998], ["Ge", 0.5288, 0.24, 0.0077], ["Ge", 0.7342, 0.0375, 0.9921], ["Ge", 0.4788, 0.7686, 0.9907], ["Ge", 0.7602, 0.4886, 0.0016], ["O", 0.1588, 0.8789, 0.5371], ["O", 0.8764, 0.2798, 0.8079], ["Ti", 0.9153, 0.9407, 0.7442], ["Ti", 0.1235, 0.2839, 0.922], ["O", 0.9994, 0.9182, 0.6993], ["O", 0.3781, 0.6128, 0.8685], ["O", 0.8015, 0.5285, 0.657], ["O", 0.1872, 0.3496, 0.7041], ["Ga", 0.7216, 0.738, 0.7504], ["O", 0.2608, 0.4659, 0.6307], ["O", 0.1641, 0.2026, 0.6337], ["O", 0.9042, 0.0303, 0.6228], ["O", 0.5844, 0.4167, 0.6608], ["O", 0.9992, 0.3722, 0.6319], ["Ti", 0.8306, 0.2245, 0.7096], ["O", 0.7395, 0.9864, 0.4676], ["Ga", 0.445, 0.4675, 0.8439], ["Ga", 0.8525, 0.9016, 0.4931], ["O", 0.3091, 0.404, 0.8776], ["Ga", 0.3898, 0.7694, 0.8889], ["O", 0.808, 0.4986, 0.7867], ["O", 0.5514, 0.1087, 0.7152], ["Ga", 0.5799, 0.261, 0.6854], ["Ga", 0.041, 0.9809, 0.5407], ["Ti", 0.55, 0.1426, 0.8512], ["O", 0.8574, 0.2707, 0.5886], ["O", 0.4415, 0.1795, 0.9027], ["O", 0.4175, 0.2839, 0.6679], ["Ti", 0.8585, 0.4383, 0.6077], ["O", 0.075, 0.8099, 0.6168], ["O", 0.0883, 0.3378, 0.8053], ["O", 0.4629, 0.5124, 0.5958], ["O", 0.5927, 0.1256, 0.7949], ["O", 0.7143, 0.7349, 0.8069], ["Ga", 0.661, 0.0304, 0.7513], ["Ga", 0.2186, 0.8289, 0.5859], ["O", 0.0547, 0.5898, 0.6622], ["Ga", 0.6469, 0.5524, 0.6766], ["O", 0.0581, 0.8462, 0.8731], ["O", 0.5124, 0.4869, 0.5073], ["Ga", 0.7858, 0.0053, 0.5858], ["O", 0.3194, 0.5037, 0.9519], ["Ga", 0.9635, 0.6851, 0.7879], ["O", 0.8595, 0.3831, 0.9785], ["O", 0.4935, 0.8144, 0.8437], ["O", 0.5091, 0.0626, 0.4965], ["O", 0.3244, 0.2021, 0.5513], ["O", 0.728, 0.2436, 0.4921], ["O", 0.4953, 0.7219, 0.9364], ["Ti", 0.0505, 0.191, 0.8358], ["O", 0.1346, 0.6282, 0.9881], ["Ga", 0.4299, 0.9865, 0.7214], ["O", 0.5381, 0.2794, 0.5454], ["O", 0.6841, 0.222, 0.8729], ["O", 0.1536, 0.1454, 0.4601], ["Ti", 0.4029, 0.3328, 0.9227], ["O", 0.4927, 0.3033, 0.8245], ["O", 0.284, 0.4713, 0.5392], ["O", 0.3337, 0.9462, 0.767], ["O", 0.3518, 0.3235, 0.4699], ["Ti", 0.741, 0.577, 0.8389], ["Ti", 0.2484, 0.5546, 0.9016], ["O", 0.9266, 0.5604, 0.5843], ["O", 0.6692, 0.3043, 0.7404], ["Ti", 0.9856, 0.5003, 0.8879], ["Ga", 0.5831, 0.5812, 0.9219], ["Ti", 0.9897, 0.1994, 0.6237], ["O", 0.0507, 0.5483, 0.7768], ["O", 0.6736, 0.5694, 0.9677], ["Ga", 0.4727, 0.1358, 0.5585], ["Ga", 0.1729, 0.478, 0.8097], ["O", 0.2612, 0.685, 0.4869], ["O", 0.2044, 0.0114, 0.9459], ["O", 0.3354, 0.7257, 0.6107], ["Ga", 0.2158, 0.133, 0.5849], ["O", 0.4921, 0.4192, 0.7479], ["Ga", 0.4005, 0.5548, 0.7482], ["Ga", 0.4282, 0.7224, 0.6598], ["O", 0.9369, 0.6162, 0.9198], ["O", 0.7293, 0.2186, 0.6678], ["O", 0.9108, 0.6527, 0.8423], ["Ti", 0.9433, 0.4068, 0.7766], ["Ga", 0.7132, 0.2774, 0.5539], ["Ga", 0.4198, 0.4415, 0.6504], ["O", 0.2426, 0.7157, 0.9167], ["O", 0.6649, 0.6689, 0.5685], ["O", 0.8166, 0.453, 0.8696], ["O", 0.6969, 0.1092, 0.5558], ["O", 0.523, 0.4478, 0.8983], ["O", 0.8618, 0.756, 0.6447], ["Ga", 0.3886, 0.0017, 0.6388], ["O", 0.9117, 0.3645, 0.7259], ["Ga", 0.6571, 0.8232, 0.854], ["Ti", 0.9388, 0.765, 0.8908], ["O", 0.0268, 0.2155, 0.9589], ["Ga", 0.9086, 0.6331, 0.6829], ["O", 0.1654, 0.169, 0.8776], ["O", 0.8083, 0.8587, 0.8794], ["Ga", 0.1661, 0.8641, 0.9166], ["Ti", 0.828, 0.2831, 0.8611], ["Ga", 0.269, 0.2244, 0.6838], ["Ga", 0.3062, 0.5657, 0.5879], ["Ga", 0.2869, 0.0849, 0.7923], ["O", 0.8836, 0.9227, 0.5488], ["Ga", 0.4409, 0.8318, 0.7896], ["O", 0.8039, 0.0207, 0.9449], ["O", 0.6696, 0.663, 0.8809], ["O", 0.3044, 0.9127, 0.8862], ["O", 0.4063, 0.7076, 0.7582], ["O", 0.9902, 0.9921, 0.4847], ["Ga", 0.1774, 0.5754, 0.5139], ["Ti", 0.7089, 0.7459, 0.6137], ["Ga", 0.1268, 0.4347, 0.6623], ["O", 0.1063, 0.4497, 0.926], ["Ti", 0.4994, 0.2586, 0.7709], ["O", 0.1226, 0.5523, 0.8584], ["Ga", 0.3942, 0.3558, 0.5237], ["O", 0.972, 0.8468, 0.7836], ["O", 0.2644, 0.2703, 0.9464], ["O", 0.4991, 0.0702, 0.6075], ["O", 0.7645, 0.8862, 0.7327], ["O", 0.8855, 0.3871, 0.4587], ["Ga", 0.0418, 0.652, 0.6071], ["O", 0.432, 0.8786, 0.6743], ["O", 0.5958, 0.6931, 0.6519], ["O", 0.8209, 0.0921, 0.746], ["O", 0.355, 0.2003, 0.7589], ["O", 0.0184, 0.8157, 0.9481], ["O", 0.4836, 0.3438, 0.9716], ["O", 0.6204, 0.1394, 0.9803], ["O", 0.988, 0.32, 0.8809], ["O", 0.3856, 0.0852, 0.8375], ["O", 0.1257, 0.0978, 0.8004], ["O", 0.9586, 0.1807, 0.6776], ["O", 0.8778, 0.6777, 0.7355], ["O", 0.8505, 0.7564, 0.4736], ["Ga", 0.3089, 0.0776, 0.8901], ["O", 0.1629, 0.641, 0.5685], ["O", 0.0462, 0.5314, 0.4883], ["O", 0.5552, 0.9026, 0.7553], ["Ga", 0.6682, 0.0924, 0.4989], ["O", 0.7153, 0.4319, 0.5715], ["O", 0.3195, 0.0695, 0.6862], ["Ga", 0.7911, 0.0235, 0.8889], ["O", 0.3255, 0.4926, 0.7963], ["O", 0.6407, 0.9971, 0.8642], ["Ga", 0.6539, 0.4582, 0.7641], ["O", 0.4062, 0.578, 0.6872], ["O", 0.3739, 0.8802, 0.9801], ["O", 0.9027, 0.12, 0.8627], ["O", 0.685, 0.8943, 0.6051], ["Ga", 0.588, 0.5299, 0.5587], ["O", 0.0605, 0.1198, 0.569], ["O", 0.649, 0.6002, 0.7308], ["O", 0.2672, 0.982, 0.6023], ["O", 0.3686, 0.8851, 0.4632], ["O", 0.6453, 0.6283, 0.4623], ["Ga", 0.9612, 0.8929, 0.6459], ["O", 0.5998, 0.5136, 0.8172]]}, "structure_after_r2scan": {"lattice_angstrom": [[11.361, 0.0, 0.0], [0.0, 11.361, 0.0], [0.0, 0.0, 32.336]], "sites_fractional": [["Ge", 0.0416, 0.039, 0.4356], ["Ge", 0.2445, 0.2408, 0.4344], ["Ge", 0.9833, 0.4841, 0.438], ["Ge", 0.2736, 0.7626, 0.4415], ["Ge", 0.4624, 0.9832, 0.4437], ["Ge", 0.7764, 0.2802, 0.4398], ["Ge", 0.522, 0.5204, 0.4499], ["Ge", 0.7342, 0.7161, 0.4342], ["Ge", 0.1256, 0.378, 0.395], ["Ge", 0.3731, 0.1205, 0.3935], ["Ge", 0.1285, 0.8717, 0.3982], ["Ge", 0.3838, 0.6253, 0.3987], ["Ge", 0.6201, 0.3772, 0.4004], ["Ge", 0.8798, 0.1314, 0.3969], ["Ge", 0.622, 0.878, 0.4023], ["Ge", 0.8733, 0.6148, 0.3914], ["Ge", 0.0012, 0.2533, 0.3507], ["Ge", 0.2484, 0.9942, 0.3507], ["Ge", 0.9997, 0.7505, 0.3521], ["Ge", 0.2542, 0.5034, 0.3528], ["Ge", 0.5017, 0.2501, 0.3528], ["Ge", 0.749, 0.0001, 0.3545], ["Ge", 0.5044, 0.753, 0.3527], ["Ge", 0.7439, 0.4927, 0.3504], ["Ge", 0.125, 0.125, 0.3074], ["Ge", 0.375, 0.375, 0.3074], ["Ge", 0.125, 0.625, 0.3074], ["Ge", 0.375, 0.875, 0.3074], ["Ge", 0.625, 0.125, 0.3074], ["Ge", 0.875, 0.375, 0.3074], ["Ge", 0.625, 0.625, 0.3074], ["Ge", 0.875, 0.875, 0.3074], ["Ge", 0.0, 0.0, 0.2635], ["Ge", 0.25, 0.25, 0.2635], ["Ge", 0.0, 0.5, 0.2635], ["Ge", 0.25, 0.75, 0.2635], ["Ge", 0.5, 0.0, 0.2635], ["Ge", 0.75, 0.25, 0.2635], ["Ge", 0.5, 0.5, 0.2635], ["Ge", 0.75, 0.75, 0.2635], ["Ge", 0.125, 0.375, 0.2196], ["Ge", 0.375, 0.125, 0.2196], ["Ge", 0.125, 0.875, 0.2196], ["Ge", 0.375, 0.625, 0.2196], ["Ge", 0.625, 0.375, 0.2196], ["Ge", 0.875, 0.125, 0.2196], ["Ge", 0.625, 0.875, 0.2196], ["Ge", 0.875, 0.625, 0.2196], ["Ge", 0.0, 0.25, 0.1757], ["Ge", 0.25, 0.0, 0.1757], ["Ge", 0.0, 0.75, 0.1757], ["Ge", 0.25, 0.5, 0.1757], ["Ge", 0.5, 0.25, 0.1757], ["Ge", 0.75, 0.0, 0.1757], ["Ge", 0.5, 0.75, 0.1757], ["Ge", 0.75, 0.5, 0.1757], ["Ge", 0.125, 0.125, 0.1318], ["Ge", 0.375, 0.375, 0.1318], ["Ge", 0.125, 0.625, 0.1318], ["Ge", 0.375, 0.875, 0.1318], ["Ge", 0.625, 0.125, 0.1318], ["Ge", 0.875, 0.375, 0.1318], ["Ge", 0.625, 0.625, 0.1318], ["Ge", 0.875, 0.875, 0.1318], ["Ge", 0.9986, 0.0017, 0.0863], ["Ge", 0.2459, 0.2504, 0.0861], ["Ge", 0.9985, 0.5054, 0.0867], ["Ge", 0.2507, 0.7518, 0.087], ["Ge", 0.498, 0.9965, 0.0848], ["Ge", 0.7519, 0.2477, 0.091], ["Ge", 0.4989, 0.5028, 0.088], ["Ge", 0.747, 0.7537, 0.0843], ["Ge", 0.1192, 0.377, 0.0422], ["Ge", 0.3683, 0.1232, 0.0415], ["Ge", 0.1242, 0.8762, 0.0423], ["Ge", 0.3771, 0.6269, 0.042], ["Ge", 0.6311, 0.3753, 0.0499], ["Ge", 0.8647, 0.1252, 0.0438], ["Ge", 0.6224, 0.8749, 0.0353], ["Ge", 0.8736, 0.6295, 0.0403], ["Ge", 0.9561, 0.2819, 0.0041], ["Ge", 0.2608, 0.982, 0.9959], ["Ge", 0.0218, 0.7362, 0.9971], ["Ge", 0.234, 0.5188, 0.0011], ["Ge", 0.5231, 0.2368, 0.009], ["Ge", 0.7245, 0.0329, 0.9943], ["Ge", 0.4707, 0.7651, 0.9911], ["Ge", 0.7543, 0.4862, 0.0024], ["O", 0.1432, 0.8712, 0.5356], ["O", 0.8582, 0.2667, 0.8094], ["Ti", 0.8775, 0.9188, 0.7388], ["Ti", 0.1077, 0.275, 0.9234], ["O", 0.9746, 0.9074, 0.6963], ["O", 0.36, 0.6046, 0.8676], ["O", 0.7826, 0.5144, 0.654], ["O", 0.1629, 0.3392, 0.7014], ["Ga", 0.7067, 0.7127, 0.7484], ["O", 0.2411, 0.4576, 0.6279], ["O", 0.1434, 0.1919, 0.6315], ["O", 0.8847, 0.0189, 0.6201], ["O", 0.5603, 0.4074, 0.6599], ["O", 0.9801, 0.361, 0.6284], ["Ti", 0.8046, 0.2116, 0.707], ["O", 0.7303, 0.9858, 0.464], ["Ga", 0.4276, 0.4609, 0.845], ["Ga", 0.84, 0.8974, 0.4896], ["O", 0.2914, 0.398, 0.8785], ["Ga", 0.3746, 0.7583, 0.8888], ["O", 0.789, 0.484, 0.7869], ["O", 0.5166, 0.1137, 0.7173], ["Ga", 0.5542, 0.2556, 0.6856], ["Ga", 0.0244, 0.9726, 0.5383], ["Ti", 0.5284, 0.1357, 0.8544], ["O", 0.8372, 0.2591, 0.5867], ["O", 0.4229, 0.1714, 0.9044], ["O", 0.3923, 0.2766, 0.6664], ["Ti", 0.8396, 0.4279, 0.6047], ["O", 0.0548, 0.7984, 0.6143], ["O", 0.0701, 0.3255, 0.8062], ["O", 0.4457, 0.5052, 0.5943], ["O", 0.567, 0.1309, 0.7971], ["O", 0.6942, 0.7204, 0.8047], ["Ga", 0.6276, 0.0439, 0.7533], ["Ga", 0.2, 0.8195, 0.5845], ["O", 0.0358, 0.5785, 0.6585], ["Ga", 0.6293, 0.5406, 0.6741], ["O", 0.0429, 0.8343, 0.8721], ["O", 0.4991, 0.479, 0.5047], ["Ga", 0.7666, 0.9954, 0.5827], ["O", 0.3043, 0.4933, 0.9523], ["Ga", 0.9438, 0.6714, 0.7856], ["O", 0.8536, 0.3806, 0.9795], ["O", 0.4789, 0.807, 0.8432], ["O", 0.4967, 0.0557, 0.4949], ["O", 0.3056, 0.1916, 0.5487], ["O", 0.7163, 0.2387, 0.4906], ["O", 0.4829, 0.7144, 0.9366], ["Ti", 0.0311, 0.1816, 0.8379], ["O", 0.1239, 0.622, 0.9881], ["Ga", 0.4042, 0.98, 0.7208], ["O", 0.5193, 0.2698, 0.5436], ["O", 0.6611, 0.2207, 0.8733], ["O", 0.1433, 0.139, 0.4585], ["Ti", 0.3875, 0.328, 0.925], ["O", 0.4597, 0.2985, 0.8266], ["O", 0.27, 0.4636, 0.5368], ["O", 0.3131, 0.9334, 0.7675], ["O", 0.341, 0.3151, 0.4677], ["Ti", 0.7238, 0.5642, 0.8381], ["Ti", 0.2301, 0.5434, 0.9023], ["O", 0.9083, 0.5491, 0.5812], ["O", 0.6536, 0.2949, 0.738], ["Ti", 0.969, 0.4894, 0.8892], ["Ga", 0.5707, 0.5737, 0.9228], ["Ti", 0.9677, 0.1888, 0.6204], ["O", 0.0303, 0.5341, 0.7769], ["O", 0.6666, 0.5624, 0.967], ["Ga", 0.4538, 0.1229, 0.5539], ["Ga", 0.1532, 0.4672, 0.8096], ["O", 0.2599, 0.6791, 0.4863], ["O", 0.1981, 0.0058, 0.9453], ["O", 0.3172, 0.7175, 0.6101], ["Ga", 0.1978, 0.1235, 0.5826], ["O", 0.4691, 0.4063, 0.7477], ["Ga", 0.382, 0.5473, 0.7472], ["Ga", 0.4089, 0.7139, 0.6594], ["O", 0.9211, 0.611, 0.919], ["O", 0.7007, 0.2059, 0.6663], ["O", 0.8916, 0.6446, 0.8406], ["Ti", 0.9243, 0.3915, 0.7767], ["Ga", 0.6927, 0.2685, 0.5511], ["Ga", 0.3976, 0.4335, 0.6487], ["O", 0.2277, 0.7039, 0.9168], ["O", 0.6473, 0.6587, 0.568], ["O", 0.8004, 0.4445, 0.8703], ["O", 0.6783, 0.1001, 0.5531], ["O", 0.5054, 0.4423, 0.8994], ["O", 0.8418, 0.7426, 0.6417], ["Ga", 0.3693, 0.9923, 0.6372], ["O", 0.8916, 0.3459, 0.7265], ["Ga", 0.6415, 0.8111, 0.8523], ["Ti", 0.9217, 0.7543, 0.8883], ["O", 0.0131, 0.2076, 0.9605], ["Ga", 0.8903, 0.6197, 0.6794], ["O", 0.1476, 0.1613, 0.8794], ["O", 0.7897, 0.8496, 0.8773], ["Ga", 0.1505, 0.8521, 0.9165], ["Ti", 0.8089, 0.273, 0.8626], ["Ga", 0.2439, 0.2144, 0.6803], ["Ga", 0.2895, 0.5577, 0.5856], ["Ga", 0.2645, 0.0678, 0.7955], ["O", 0.8661, 0.9167, 0.5458], ["Ga", 0.429, 0.8255, 0.7888], ["O", 0.7859, 0.0018, 0.9463], ["O", 0.6528, 0.6523, 0.8796], ["O", 0.287, 0.8995, 0.8856], ["O", 0.4106, 0.6984, 0.757], ["O", 0.9787, 0.9851, 0.4824], ["Ga", 0.1684, 0.5711, 0.5106], ["Ti", 0.6877, 0.7377, 0.6127], ["Ga", 0.1067, 0.4242, 0.6588], ["O", 0.0892, 0.4419, 0.9272], ["Ti", 0.4618, 0.2535, 0.7732], ["O", 0.1032, 0.5403, 0.8587], ["Ga", 0.3801, 0.3485, 0.5209], ["O", 0.9385, 0.8319, 0.7799], ["O", 0.2492, 0.2637, 0.9478], ["O", 0.4761, 0.0592, 0.6039], ["O", 0.742, 0.851, 0.7236], ["O", 0.8779, 0.3833, 0.4583], ["Ga", 0.0234, 0.6413, 0.6032], ["O", 0.4124, 0.871, 0.674], ["O", 0.5754, 0.6824, 0.6512], ["O", 0.7865, 0.0727, 0.7426], ["O", 0.3216, 0.1895, 0.7627], ["O", 0.0096, 0.8087, 0.948], ["O", 0.4728, 0.3376, 0.9721], ["O", 0.6159, 0.139, 0.9813], ["O", 0.9702, 0.311, 0.8822], ["O", 0.366, 0.0734, 0.8399], ["O", 0.1048, 0.0835, 0.8044], ["O", 0.931, 0.172, 0.6744], ["O", 0.8618, 0.651, 0.7332], ["O", 0.8369, 0.7498, 0.4732], ["Ga", 0.2907, 0.0656, 0.8934], ["O", 0.1475, 0.6336, 0.5659], ["O", 0.0356, 0.5362, 0.485], ["O", 0.5364, 0.9103, 0.7553], ["Ga", 0.6554, 0.0875, 0.4957], ["O", 0.6957, 0.4214, 0.5701], ["O", 0.2977, 0.0606, 0.6846], ["Ga", 0.7707, 0.0116, 0.8907], ["O", 0.3038, 0.4896, 0.7948], ["O", 0.621, 0.9934, 0.8651], ["Ga", 0.6354, 0.4416, 0.7635], ["O", 0.3815, 0.5693, 0.6866], ["O", 0.3688, 0.8777, 0.9792], ["O", 0.8803, 0.1128, 0.8662], ["O", 0.6657, 0.8857, 0.603], ["Ga", 0.57, 0.5215, 0.5562], ["O", 0.042, 0.1115, 0.5668], ["O", 0.6313, 0.5789, 0.729], ["O", 0.2445, 0.9725, 0.6021], ["O", 0.3593, 0.8811, 0.4617], ["O", 0.6332, 0.6245, 0.4613], ["Ga", 0.9404, 0.881, 0.6429], ["O", 0.5828, 0.4981, 0.8168]]}, "definitions": "The barrier for holes is the channel's valence edge less the insulator's, and that for electrons is the insulator's conduction edge less the channel's. By our own rule, the glass's valence edge passes over one filled level for every 20 anions, which in oxides usually puts it 0.2 to 0.7 eV under the highest, and with nitrogen can put it further. Its conduction edge passes over up to as many empty levels that are spread over fewer than ten atoms.", "run_times": ["r²SCAN and HSE06 on the channel's crystal in our DFT code (8 atoms): 44 s on 16 vCPUs (Intel Xeon).", "melt, quench and vibrations of the glass with PET-MAD, 6 runs (114 atoms): 1,312 to 3,942 s each on 4 vCPUs (AMD EPYC, Intel Xeon).", "r²SCAN relaxation of the glass in our DFT code, 6 runs (114 atoms): 257 to 960 s each on 16 vCPUs (AMD EPYC, Intel Xeon).", "levels of the glass in our DFT code, once with HSE06 and twice with dielectric-dependent PBE0, 6 runs (114 atoms): 387 to 901 s each on 16 vCPUs (AMD EPYC, Intel Xeon).", "melt and quench of the insulator on the channel with PET-MAD, 10 runs (247 atoms): 592 to 2,670 s each on 16 vCPUs (AMD EPYC, Intel Xeon).", "r²SCAN relaxation of the stack in our DFT code, 10 runs (247 atoms): 220 to 1,071 s each on 16 vCPUs (AMD EPYC, Intel Xeon)."]}